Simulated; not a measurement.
{"formula": "Sr2Cu(HSeO3)2(SeO3)2", "space_group": "P-1", "property": "Bader charges", "method": {"name": "r²SCAN+U (U = 3 eV on Cu), with Bader's analysis of the density", "program": "our DFT code", "known_error": "In our tests on over 100 crystals, our DFT code's and VASP's mean charges of an element differed by 0.01 e in the median, and by about 0.3 e at most, in perchlorates, where our DFT code's match a calculation with all the electrons."}, "notes": ["A Bader charge is not an oxidation state: in a salt it's usually smaller, and in an alloy it also counts how the atoms share the space.", "Our own script averages the atoms' charges, and gives any maximum of the density on a bond between two like atoms of a non-metal or metalloid to those atoms.", "The remaining notes are on the crystal's structure and ground state.", "In our tests on ten oxides and oxychlorides of divalent Cu, the gap in r²SCAN with a U missed measured ones by 0.4 eV on average, and was from 1.0 too narrow to 0.4 too wide.", "r²SCAN+U can choose the wrong magnetic order, or give one to a crystal that really has none."], "caution": "The crystal's structure or ground state is in some doubt; see the notes after the results.", "values": {"mean_charges_e": {"Sr": 1.7, "Cu": 1.23, "H": 0.63, "Se": 2.04, "O": -1.17}, "mean_basin_volumes_Å3": {"Sr": 16.6, "Cu": 11.8, "H": 1.9, "Se": 16.6, "O": 15.0}}, "structure": {"cell": {"a": 5.277, "b": 6.988, "c": 9.129, "alpha": 67.13, "beta": 75.51, "gamma": 80.35}, "sites": [["Sr", "2i", 0.1692, 0.192, 0.559], ["Cu", "1a", 0, 0, 0], ["H", "2i", 0.37, 0.5948, 0.2422], ["Se", "2i", 0.1956, 0.5479, 0.7789], ["Se", "2i", 0.3999, 0.0325, 0.1856], ["O", "2i", 0.1265, 0.532, 0.6154], ["O", "2i", 0.1322, 0.7973, 0.757], ["O", "2i", 0.2045, 0.8663, 0.1707], ["O", "2i", 0.3059, 0.1146, 0.8374], ["O", "2i", 0.3357, 0.9614, 0.3884], ["O", "2i", 0.4468, 0.4497, 0.2789]], "relaxed_in": "r²SCAN+U (U = 3 eV on Cu)", "starting_structure": "a calculated one from the Materials Project"}, "ground_state": {"method": "r²SCAN+U", "program": "our DFT code", "energy_above_hull_meV_per_atom": 0, "magnetic_order": "antiferromagnetic"}, "notes_on_the_results": {"notes": ["The remaining notes are on the crystal's structure and ground state.", "Learned potentials relaxed some other structures of this formula and put them higher, and DFT didn't calculate them, so one may still be lower."]}, "run_times": {"this_property": ["Our DFT code, r²SCAN+U single point with Bader charges (42 atoms, 72 k-points, spin-polarised): 86 s on 16 vCPUs (AMD EPYC)."]}}